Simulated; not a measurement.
{"formula": "Cr3Ir", "space_group": "Pm-3n", "property": "Bader charges", "method": {"name": "r²SCAN, with Bader's analysis of the density", "program": "our DFT code", "known_error": "In our tests on over 100 crystals, our DFT code's and VASP's mean charges of an element differed by 0.01 e in the median, and by about 0.3 e at most, in perchlorates, where our DFT code's match a calculation with all the electrons."}, "notes": ["A Bader charge is not an oxidation state: in a salt it's usually smaller, and in an alloy it also counts how the atoms share the space.", "Our own script averages the atoms' charges, and gives any maximum of the density on a bond between two like atoms of a non-metal or metalloid to those atoms.", "Electrons between the atoms, as in an electride, count as an atom's unless the density has a maximum there.", "The values leave out spin–orbit coupling.", "The remaining notes are on the crystal's structure and ground state.", "A real form can lie above another if it is made at high pressure or temperature. DFT can also misrank two forms, as r²SCAN puts rutile above anatase, and hcp Co above bcc.", "r²SCAN puts the magnetic metals Cr, Fe and Co too low in energy beside many of their compounds, so one that has been made can seem unstable, most of all where that element is among its competing phases.", "r²SCAN can give a metal moments that are too large, or that the real one lacks, and can choose the wrong order."], "caution": "The crystal's structure or ground state is in some doubt; see the notes after the results.", "values": {"mean_charges_e": {"Cr": 0.62, "Ir": -1.87}, "mean_basin_volumes_Å3": {"Cr": 10.6, "Ir": 20.6}}, "structure": {"cell": {"a": 4.716}, "sites": [["Cr", "6c", 0.25, 0, 0.5], ["Ir", "2a", 0, 0, 0]], "relaxed_in": "r²SCAN", "starting_structure": "a measured one from the Crystallography Open Database"}, "ground_state": {"method": "r²SCAN", "program": "our DFT code", "energy_above_hull_meV_per_atom": 89, "magnetic_order": "antiferromagnetic"}, "notes_on_the_results": {"notes": ["The remaining notes are on the crystal's structure and ground state.", "Another structure of this formula, one built by analogy with a form of Mn₃Ir, in space group Cmcm, lies 7 meV per atom below the crystal.", "In its magnetic order, a distortion strains the crystal by up to 1.2%, which is averaged out in the structure that is given."]}, "run_times": {"this_property": ["Our DFT code, r²SCAN single point with Bader charges (8 atoms, 864 k-points, spin-polarised): 2.3 min on 4 vCPUs (AMD EPYC)."]}}